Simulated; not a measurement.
{"formula": "Cs2TlRuF6", "space_group": "Fm-3m", "property": "refractive index and optical absorption", "method": {"name": "r²SCAN by independent particles, moved to HSE06's gap, without excitons, local fields, phonons or spin–orbit coupling", "program": "dft", "known_error": "We have no test on magnets, and in our tests on 54 other crystals with direct gaps over 1.2 eV, it missed the refractive index measured below the gap by 3% on average."}, "notes": ["Spin–orbit coupling, which is left out, may change the gap and this spectrum.", "The onsets share the error of HSE06's gap. In our one test on a magnet of a 4d or 5d metal HSE06's gap was about 2 eV wider than the measured one, and in 44 magnetic insulators of 3d metals it missed by 0.7 eV on average.", "The remaining notes are on the crystal's structure and ground state.", "The magnetic orders were compared without spin–orbit coupling, which is strong on Ru, and can change which is lowest.", "r²SCAN can choose the wrong magnetic order, or give one to a crystal that really has none."], "caution": "Some of these results are doubtful; see the notes after them.", "values": {"refractive_index_at_long_wavelengths": 1.66, "electronic_permittivity": 2.76, "refractive_index_at_589_nm": 1.68, "abbe_number": null, "onset_of_direct_absorption_at_1_per_μm_eV": 4.4, "onset_above_band_gap_eV": 1.7, "onset_of_direct_absorption_at_10_per_μm_eV": 6.42, "direct_absorption_at_589_nm_per_μm": 0, "efficiency_of_an_ideal_solar_cell_0.5_μm_thick_by_direct_absorption_percent": 0.4}, "structure": {"cell": {"a": 9.281}, "sites": [["Cs", "8c", 0.25, 0.25, 0.25], ["Tl", "4a", 0, 0, 0], ["Ru", "4b", 0.5, 0.5, 0.5], ["F", "24e", 0.2837, 0, 0]], "relaxed_in": "r²SCAN", "starting_structure": "a calculated one from the Materials Project"}, "ground_state": {"method": "r²SCAN", "program": "dft", "energy_above_hull_meV_per_atom": 17, "magnetic_order": "ferromagnetic", "kind_of_order_is_decided_in_this_method": false}, "notes_on_the_results": {"notes": ["Every transition is moved up by 1.86 eV, which makes the least direct gap 2.70 eV, as in HSE06. That is also its band gap.", "The transition across r²SCAN's least direct gap, at X, is forbidden or nearly so: its Kane energy 2|p|²/m is under 0.01 eV. No transition at that point up to 3.0 eV higher has a mean Kane energy of 1 eV.", "Direct absorption that is under 1 per μm, but can still matter in a thick piece, begins at the least direct gap of 2.70 eV.", "Some polarisation reaches 1 per μm at 4.09 eV, and at 4.44 eV all of them do, a spread of 0.35 eV. In between, the strongest absorption falls back to 1.1 per μm, at 4.32 eV.", "Up to 10 eV, the mean ε₂, smoothed by 0.1 eV, has peaks of 3.6 at 6.9 eV and 2.1 at 8.8 eV.", "The mean index rises by 0.0165 from 656 to 486 nm, for an Abbe number of 41.4, which doesn't count, since the crystal absorbs at or near those wavelengths.", "Sunlight (AM1.5G) offers 4.0 mA/cm² above the band gap of 2.70 eV, of which a film 500 nm thick on a mirror, with no reflection at its front, absorbs 0.2. With only the radiative loss of a perfect absorber with that gap, a film's efficiency would be 0.4%. That is as uncertain as the absorption near the edge.", "The shift exceeds the gap that it corrects, so the strength of the absorption near the edge is uncertain. Where that absorption is strong, the index is uncertain too, even at long wavelengths. In a magnet one shift for all transitions is crude, and those within an ion's own shell, which colour many such crystals, are missing. Its magnetic order, with its orbitals, has less symmetry than the given structure, and so adds to any difference between polarisations. Domains, or warmth, would average that part out. With Tl, spin–orbit coupling could lower the edge by anything from almost nothing to about 1.2 eV, and no value from this spectrum is corrected for that. If p, d or f levels of Tl form a band edge, spin–orbit coupling mixes them, which can brighten a weak or forbidden transition, though not one that parity forbids, and can shrink the spread between polarisations.", "The order of its spins splits polarisations that the given structure makes alike, so the spread of the onsets is unsure, and the birefringence may owe something to that order.", "The remaining notes are on the crystal's structure and ground state.", "The magnetic order is undecided, since the lowest states are too close to rank with confidence.", "A distortion to a lower symmetry strains the crystal by up to 0.7% and shifts atoms by up to 0.03 Å, which is averaged out in the structure that is given.", "Without a U, the gap in r²SCAN of a compound with moments on an open d shell can be several times too narrow."]}, "run_times": {"this_property": ["HSE06 single point with band energies (10 atoms, 75 k-points, bands at 4 k-points, spin-polarised): 19 s on 16 vCPUs (AMD EPYC).", "r²SCAN single point with independent-particle optics (10 atoms, 200 k-points, 100-point k-mesh for the optics, 89 bands, k·p interpolation between the k-points, spin-polarised): 74 s on 4 vCPUs (Intel Xeon).", "r²SCAN single point with independent-particle optics (10 atoms, 200 k-points, 1 k-point for the optics, 20 empty bands, spin-polarised): 44 s on 4 vCPUs (Intel Xeon).", "Together these used 13 vCPU-minutes."]}}